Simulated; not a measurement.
{"formula": "HgGa4As4S", "space_group": "R3m", "property": "surface energy and band edges", "of": {"face": "(1 0 -1 1)", "terminations": ["half a plane of Ga, with S at 0.54 Å beneath it as cut", "half a plane of Ga, with As at 0.17 Å and Hg at 0.70 Å beneath it as cut"]}, "method": {"name": "r²SCAN on a slab", "program": "dft"}, "notes": ["The cut leaves half of one plane on each side, and a face that ends in a whole plane can have very different values.", "The cut breaks 7.5 Ga–As (2.46 Å) and 3.0 Hg–S (2.61 Å) bonds per nm², for the two new faces together.", "The slab's two sides differ, so its energy and stress are their means, and any pair of numbers is in the order of the terminations.", "The slab is bare and stoichiometric. A learned potential (PET-OMat) chose its cut.", "The values leave out spin–orbit coupling."], "caution": "Some of these results are doubtful; see the notes after them.", "structure": {"cell": {"a": 4.024, "c": 49.834}, "sites": [["Hg", "3a", 0, 0, 0], ["Ga", "3a", 0, 0, 0.1982], ["Ga", "3a", 0, 0, 0.4004], ["Ga", "3a", 0, 0, 0.5968], ["Ga", "3a", 0, 0, 0.7993], ["As", "3a", 0, 0, 0.0511], ["As", "3a", 0, 0, 0.2475], ["As", "3a", 0, 0, 0.4497], ["As", "3a", 0, 0, 0.8486], ["S", "3a", 0, 0, 0.6426]], "relaxed_in": "r²SCAN", "starting_structure": "a calculated one, made by putting other elements into a structure from the Materials Project or the Crystallography Open Database and relaxing it with the learned potential PET-OMat", "slab": {"atoms": 100, "thickness_A": 17.4, "surface_cell": {"a": 8.05, "b": 16.77, "gamma": 96.9}}}, "values": {"mean_surface_energy_J_per_m2": null, "ionisation_energy_eV": null, "electron_affinity_eV": null}, "ground_state": {"method": "r²SCAN", "program": "dft", "energy_above_hull_meV_per_atom": 13, "magnetic_order": "none"}, "notes_on_the_results": {"notes": ["As cut, the slab seems to have an electric field inside, from a polar cut or from charge that passes between its sides, and it wasn't relaxed. Another termination of this face needn't have one. Such a field tilts a slab's levels, and makes its energy depend on its thickness. So its figures are unreliable, and none is given as a value.", "The remaining notes are on the crystal's structure and ground state.", "Without spin–orbit coupling, a narrow gap in r²SCAN of a compound of Sb, Te, Hg or Tl can be too wide as well as too narrow."], "on_the_method": {"known_error": "None applies, since it gives no value."}}, "run_times": {"this_property": ["The learned potential PET-OMat, first guess at the structure, which DFT may not use (10 atoms): 11 s on 4 vCPUs (AMD EPYC).", "The learned potential PET-OMat, screening and relaxations of candidate slabs, 4 runs (at most 128 atoms): from 47 s (1 face) to 8.5 min (14 faces) on 16 vCPUs, summing to 12 min.", "r²SCAN relaxation in a fixed cell, 7 runs (cell with vacuum): from 39 s (20 atoms, 24 k-points, 5 steps) to 5.5 min (90 atoms, 8 k-points, 6 steps) on 16 vCPUs (AMD EPYC), summing to 17 min.", "r²SCAN single point, 28 runs: from 28 s (20 atoms, 68 k-points) to 8.5 min (90 atoms, 28 k-points, cell with vacuum) on 16 vCPUs (AMD EPYC), summing to 72 min.", "r²SCAN single point, 3 runs: from 34 s (10 atoms, 119 k-points) to 50 s (20 atoms, 15 k-points, cell with vacuum) on 4 vCPUs (AMD EPYC), summing to 2.2 min.", "r²SCAN single point (180 atoms, 14 k-points, cell with vacuum): 16 min on 32 vCPUs (Intel Xeon).", "r²SCAN single point with band energies, 2 runs (90 atoms, cell with vacuum): 5.1 min (7 k-points, bands at 15 k-points) and 6.5 min (10 k-points, bands at 17 k-points) on 16 vCPUs (AMD EPYC).", "r²SCAN single point with band energies (10 atoms, 100 k-points, bands at 1 k-point): 16 s on 4 vCPUs (AMD EPYC).", "HSE06 single point (10 atoms, 100 k-points): 29 s on 16 vCPUs (AMD EPYC).", "HSE06 single point, 2 runs (cell with vacuum): 8.7 min (20 atoms, 15 k-points) and 47 min (60 atoms, 3 k-points) on 16 vCPUs (AMD EPYC).", "HSE06 single point (60 atoms, 4 k-points, cell with vacuum): 37 min on 32 vCPUs (AMD EPYC).", "Together these used 74 vCPU-hours.", "These runs were for 7 cuts of its faces together."]}}